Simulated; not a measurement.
{"formula": "AgInSn2Br6", "space_group": "R3", "property": "band gap", "method": {"name": "HSE06, without phonons or spin–orbit coupling, but for the values that name the coupling", "program": "dft", "known_error": "In our tests on 80 compounds of Cu or Ag, HSE06 missed the measured gap by 0.35 eV on average, and was usually too narrow."}, "notes": ["The change that spin–orbit coupling makes to the gap is from HSE06 made self-consistent with it.", "If this is a halide perovskite, its gap with the coupling is far too narrow: in our tests by 0.5 eV with germanium, and in static cubic cells by 1.1 to 2.1 with tin and 1.5 with lead."], "caution": "The crystal's structure or ground state is in some doubt; see the notes after the results.", "structure": {"cell": {"a": 7.33, "c": 21.33}, "sites": [["Ag", "3a", 0, 0, 0], ["In", "3a", 0, 0, 0.4858], ["Sn", "3a", 0, 0, 0.1845], ["Sn", "3a", 0, 0, 0.6677], ["Br", "9b", 0.0349, 0.3301, 0.9194], ["Br", "9b", 0.0278, 0.7002, 0.7413]], "relaxed_in": "r²SCAN+rVV10", "starting_structure": "a calculated one from the Alexandria database"}, "values": {"band_gap_eV": 2.39, "gap_type": "direct", "valence_top_at": "Γ", "conduction_bottom_at": "Γ", "least_direct_gap_eV": 2.39, "band_gap_with_spin_orbit_eV": 2.28, "least_direct_gap_with_spin_orbit_eV": 2.28}, "ground_state": {"method": "r²SCAN+rVV10", "program": "dft", "energy_above_hull_meV_per_atom": 101, "band_gap_eV": 2.04, "band_gap_with_spin_orbit_eV": 1.92, "magnetic_order": "none"}, "notes_on_the_results": {"notes": ["The remaining notes are on the crystal's structure and ground state.", "The crystal's relaxation moved far from the starting structure."]}, "run_times": {"this_property": ["HSE06 single point with band energies, 2 runs (10 atoms): 12 s (16 k-points, bands at 1 k-point) and 49 s (32 k-points, bands at 3 k-points) on 16 vCPUs (Intel Xeon).", "HSE06+SOC single point with band energies (10 atoms, 16 k-points, bands at 1 k-point): 84 s on 16 vCPUs (Intel Xeon).", "Together these used 39 vCPU-minutes."]}}